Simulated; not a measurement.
{"formula": "AgMg2InS4", "space_group": "Cm", "property": "electronic permittivity and Born charges", "method": {"name": "HSE06 perturbation theory, with the ions held, on the structure from r²SCAN", "program": "dft", "known_error": "In our tests of HSE06 on 19 crystals without moments, the electronic permittivity was typically 2% from the measured one, and at worst 35% too low."}, "notes": ["Those differ slightly, which adds to the error of any difference between the runs, and can by itself fail a check.", "The indices and the reflectance, at normal incidence, hold well below the gap and above the vibrations, and the polarisability is by Clausius and Mossotti's relation. A single permittivity is a mean over directions, and the single index and the reflectance follow from the mean electronic permittivity. The principal indices are listed lowest first, and the birefringence is their spread.", "Tensors have x along a and y in the plane of a and b, and a Born tensor is that of the atom at its site's listed position, with a row for each direction of the field. An element's sites are numbered in the structure's order.", "The structure's stability wasn't tested in HSE06.", "The remaining notes are on the crystal's structure and ground state.", "r²SCAN puts Cu's and Ag's filled d levels too high, so such a compound's gap is typically 0.6 to 1.1 eV too narrow, and can close."], "caution": "Some of these results are doubtful; see the notes after them.", "structure": {"cell": {"a": 14.794, "b": 4.067, "c": 7.064, "beta": 117.36}, "sites": [["Ag", "2a", 0, 0, 0], ["Mg", "2a", 0.2298, 0, 0.5718], ["Mg", "2a", 0.7373, 0, 0.086], ["In", "2a", 0.4774, 0, 0.513], ["S", "2a", 0.1899, 0, 0.1998], ["S", "2a", 0.4143, 0, 0.7735], ["S", "2a", 0.6698, 0, 0.6888], ["S", "2a", 0.9283, 0, 0.2777]], "relaxed_in": "r²SCAN", "starting_structure": "a calculated one, made by putting other elements into a structure from the Materials Project or the Crystallography Open Database and relaxing it with the learned potential PET-OMat"}, "values": {"electronic_permittivity": 4.72, "refractive_index": 2.17, "principal_refractive_indices": [2.169, 2.175, 2.175], "birefringence": 0.006, "reflectance_below_the_gap": 0.137, "electronic_polarisability_Å3_per_formula_unit": 24.9, "electronic_permittivity_tensor": [[4.71, 0, -0.01], [0, 4.73, 0], [-0.01, 0, 4.72]], "born_charges_e": [{"site": "Ag", "mean": 1.01, "tensor": [[0.93, 0, -0.02], [0, 1.03, 0], [0.08, 0, 1.07]]}, {"site": "Mg1", "mean": 1.99, "tensor": [[2.32, 0, 0.03], [0, 1.84, 0], [-0.06, 0, 1.82]]}, {"site": "Mg2", "mean": 1.94, "tensor": [[1.84, 0, 0.23], [0, 1.91, 0], [0.27, 0, 2.07]]}, {"site": "In", "mean": 2.81, "tensor": [[2.76, 0, 0.07], [0, 3.07, 0], [-0.01, 0, 2.59]]}, {"site": "S1", "mean": -1.86, "tensor": [[-1.8, 0, 0], [0, -1.89, 0], [-0.01, 0, -1.9]]}, {"site": "S2", "mean": -1.9, "tensor": [[-2.25, 0, 0.08], [0, -1.53, 0], [0.18, 0, -1.91]]}, {"site": "S3", "mean": -1.95, "tensor": [[-2.18, 0, -0.2], [0, -1.81, 0], [-0.16, 0, -1.85]]}, {"site": "S4", "mean": -2.05, "tensor": [[-1.63, 0, -0.19], [0, -2.62, 0], [-0.29, 0, -1.9]]}]}, "ground_state": {"method": "r²SCAN", "program": "dft", "energy_above_hull_meV_per_atom": 37, "magnetic_order": "none"}, "notes_on_the_results": {"notes": ["The field's k-mesh was a little too coarse. So HSE06's response is corrected by two thirds of the change that r²SCAN shows from that mesh to a converged one, since HSE06's electronic permittivity changed by about that share in our tests. Uncorrected, the mean electronic permittivity is 4.64.", "Where the gap without exact exchange is narrow or closed, as it is here, HSE06's electronic permittivity can be far off."]}, "run_times": {"this_property": ["HSE06 single point (8 atoms, 48 k-points): 15 s on 16 vCPUs (AMD EPYC).", "HSE06 DFPT permittivity and Born charges with their ground state (8 atoms, 48 k-points): 16 min on 16 vCPUs (AMD EPYC).", "r²SCAN DFPT permittivity and Born charges with their ground state (8 atoms, 48 k-points): 41 s on 16 vCPUs (AMD EPYC).", "r²SCAN DFPT permittivity and Born charges with their ground state (8 atoms, 135 k-points, 525-point k-mesh for the density and further k-points of its own for the field's response): 71 s on 16 vCPUs (AMD EPYC).", "Together these used 4.9 vCPU-hours."]}}